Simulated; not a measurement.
{"reaction": "In(SH)3 → In(SH)2 + SH", "what": "Loss of SH from tris(sulfanyl)indium as a radical, in the gas", "ligands": {"SH": "sulfanyl"}, "about": "Each species is calculated as one uncharged molecule in vacuum, in its lowest form found, whatever its form in a real solid, liquid or vapour. Molecules are chosen to fill series, and some have never been made.", "series": ["Loss of SH from M(SH)3 as a radical, in the gas", "Loss of X from InX3 as a radical, in the gas", "Loss of SH from In(SH)Z2 as a radical, in the gas"], "method": {"program": "The DFT code, in Gaussian basis sets, with all electrons and scalar relativity (X2C).", "structures": "Shapes, conformers and spins were searched with the learned potential OrbMol-v2. The lowest few of each spin were then relaxed in PBE0-D3(BJ), which also gave the harmonic vibrations. That used x2c-TZVPPall on C and H, and the energies' basis on other atoms.", "energies": "Single points on those structures, each with a search for lower electronic states, in x2c-TZVPPall (quadruple zeta from K on) with added diffuse functions, and with no counterpoise correction. Open shells are unrestricted, and so is a singlet where that lowers it. Each species has the spin that is lowest in ωB97M-V, which is the main method. ωB97M(2) is a double hybrid.", "CCSD(T)": "On restricted Hartree–Fock orbitals, in x2c-TZVPPall, plus MP2's change on going to x2c-QZVPPall with added diffuse functions. Hf to Hg instead have cc-pwCVTZ-PP and cc-pwCVQZ-PP, with core potentials. The valence is correlated, with any shells just under it, and the rest is frozen. It isn't extrapolated to a complete basis.", "thermal_terms": "An ideal gas at 1 bar, of rigid rotors with PBE0-D3(BJ)'s unscaled harmonic vibrations. The entropy of modes under about 100 cm⁻¹ is damped by Grimme's formula. Only one conformer counts, so entropies and free energies of floppy molecules are rough. All the methods share these terms, and the spin–orbit shift.", "charges_and_bond_orders": "Intrinsic charges and spin populations come from the DFT code's own form of intrinsic atomic orbitals, and bond orders are Wiberg–Mayer indices in similar orbitals.", "spin_orbit_coupling": "Its shift is that of self-consistent two-component PBE0, in a triple-zeta basis with spin–orbit core potentials on heavy atoms. A light degenerate radical has its first-order lowering instead, and a free F, Cl or Br atom has its hydride's shift plus that lowering (an atom's from the DFT code's built-in PBE atom)."}, "check_against_measurements": "This reaction counts as unchecked, as the check had too few cases like it. On 36 measured main-group bond enthalpies (nearly all to H, halogens or alkyls, and none of them to Ga or In), ωB97M-V is off by a mean of 10 kJ/mol (3.1%), and passes the marks that were set beforehand.", "check_of_the_search": "Of 139 random reactions that were searched again, with 2.5 times the effort and other random starts, 0 of 263 species and 2 of 32 saddles came out over 4 kJ/mol lower. The largest fall in a barrier was 41 kJ/mol (13%). The reaction enthalpies moved by a mean of 0.1 kJ/mol (0.04%). That leaves out 1 whose repeat hadn't ended.", "products_less_reactants": {"enthalpy_at_298_K_kJ_per_mol": {"ωB97M-V": 303.3, "PBE0-D3(BJ)": 295.2, "r²SCAN-D4": 289.0, "ωB97M(2)": 304.5, "CCSD(T)": 297.5}, "agreement": "The 5 values agree on its sign. They span 16 kJ/mol, or 5% of ωB97M-V's.", "its_parts_kJ_per_mol": {"ωB97M-V electronic energy": 311.8, "spin–orbit shift": -2.1, "PBE0-D3(BJ) zero-point energy": -9.5, "heating to 298 K": 3.1}, "PBE0-D3(BJ)_entropy_at_298_K_J_per_mol_K": 156, "ωB97M-V_Gibbs_energy_at_1_bar_kJ_per_mol": {"298 K": 257, "500 K": 224, "700 K": 192}, "D3(BJ)_dispersion's_part_of_PBE0's_value_kJ_per_mol": 6.7}, "the_broken_bond_in_PBE0-D3(BJ)": {"ligand": "SH", "distances_Å": {"In–S": 2.378}, "bond_order": 1.01, "relaxed_force_constant_N_per_m": 188, "ligand's_intrinsic_charge_e": -0.24, "ligand's_Bader_charge_e": -0.43, "electronic_energy_to_part_the_unrelaxed_fragments_kJ_per_mol": 309, "their_relaxation_afterwards_kJ_per_mol": {"the rest": -6, "the ligand": 0}}, "ceilings_on_the_rate": {"method": "A rough ceiling, as no path was searched: the equilibrium constant, times the rate at which the two products would rejoin if every collision of hard spheres 5 Å across did so, and at most kT/h. A barrier to rejoining, a change of spin or the need to line up makes the real rate lower, perhaps by powers of ten. It's the forward rate alone, in the high-pressure limit, so a small molecule at a reactor's pressure can be far slower, and a surface far faster. The rates aren't checked against measurements, and an error of 10 kJ/mol changes one 8-fold at 300 °C. The methods share their entropies, whose error can be tenfold too, and isn't in the spread.", "200 °C": {"log10_of_the_rate_per_s": {"ωB97M-V": -15.4, "PBE0-D3(BJ)": -14.5, "r²SCAN-D4": -13.8, "ωB97M(2)": -15.5, "CCSD(T)": -14.7}, "spread_across_methods_in_powers_of_ten": 1.7, "in_ωB97M-V": {"set_by": "the products' parting", "ΔH_kJ_per_mol": 303, "log10_of_the_prefactor_of_exp(−ΔH/RT)_per_s": 18.1}}, "300 °C": {"log10_of_the_rate_per_s": {"ωB97M-V": -9.5, "PBE0-D3(BJ)": -8.8, "r²SCAN-D4": -8.2, "ωB97M(2)": -9.6, "CCSD(T)": -9.0}, "spread_across_methods_in_powers_of_ten": 1.4, "in_ωB97M-V": {"set_by": "the products' parting", "ΔH_kJ_per_mol": 302, "log10_of_the_prefactor_of_exp(−ΔH/RT)_per_s": 18.0}}, "400 °C": {"log10_of_the_rate_per_s": {"ωB97M-V": -5.4, "PBE0-D3(BJ)": -4.8, "r²SCAN-D4": -4.3, "ωB97M(2)": -5.5, "CCSD(T)": -5.0}, "spread_across_methods_in_powers_of_ten": 1.2, "in_ωB97M-V": {"set_by": "the products' parting", "ΔH_kJ_per_mol": 301, "log10_of_the_prefactor_of_exp(−ΔH/RT)_per_s": 17.9}}}, "species": [{"species": "In(SH)3", "name": "tris(sulfanyl)indium", "formula": "H3InS3", "spin": "singlet", "starts_relaxed": {"by the learned potential": 36, "by DFT, until clearly higher": 4}, "in_PBE0-D3(BJ)": {"bonds_to_the_centre": [{"ligand": "SH", "count": 3, "distances_Å": {"In–S": 2.378}, "bond_order": 1.01, "relaxed_force_constant_N_per_m": 188, "ligand's_intrinsic_charge_e": -0.24}], "angles_degrees": {"S–In–S": [120]}, "centre's_charge_e": {"intrinsic": 0.73, "Bader": 1.28}, "dipole_moment_D": 0.01, "highest_filled_level_eV": -7.64, "orbital_gap_eV": 5.81, "zero_point_energy_kJ_per_mol": 72.1, "entropy_at_298_K_J_per_mol_K": 375, "strongest_harmonic_infrared_bands_[cm⁻¹,km/mol]": [[158, 30], [369, 94], [687, 9], [2707, 9]], "atoms_Å": "In 0.000 0.000 0.000; S 2.117 -0.547 -0.934; H 2.299 0.684 -1.439; S -0.880 2.194 -0.254; H -1.999 1.906 0.431; S -1.234 -1.643 1.196; H -0.298 -2.588 1.012"}}, {"species": "In(SH)2", "name": "bis(sulfanyl)indium", "formula": "H2InS2", "spin": "doublet", "⟨S²⟩_in_ωB97M-V": 0.756, "starts_relaxed": {"by the learned potential": 32, "by DFT, until clearly higher": 4}, "in_PBE0-D3(BJ)": {"bonds_to_the_centre": [{"ligand": "SH", "count": 2, "distances_Å": {"In–S": 2.428}, "bond_order": 1.05, "relaxed_force_constant_N_per_m": 149, "ligand's_intrinsic_charge_e": -0.24}], "angles_degrees": {"S–In–S": [115]}, "centre's_charge_e": {"intrinsic": 0.48, "Bader": 0.86}, "centre's_intrinsic_spin_population": 0.65, "dipole_moment_D": 2.73, "highest_filled_level_eV": -6.23, "orbital_gap_eV": 2.52, "zero_point_energy_kJ_per_mol": 46.4, "entropy_at_298_K_J_per_mol_K": 336, "strongest_harmonic_infrared_bands_[cm⁻¹,km/mol]": [[204, 16], [297, 10], [333, 57], [611, 17], [2712, 9]], "atoms_Å": "In 0.000 0.000 0.000; S -0.266 -0.886 -2.245; H 0.884 -0.344 -2.678; S -1.787 -0.573 1.541; H -1.222 0.084 2.566"}}, {"species": "SH", "name": "sulfanyl radical", "formula": "HS", "smiles": "[SH]", "spin": "doublet", "⟨S²⟩_in_ωB97M-V": 0.753}], "run_times": ["search over shapes, conformers and spins, with the learned potential OrbMol-v2, 3 runs (2 to 7 atoms): 11 to 59 s each on 4 vCPUs (AMD EPYC).", "PBE0-D3(BJ) relaxations and vibrations, in the DFT code, 3 runs (2 to 7 atoms): 5 to 331 s each on 4 vCPUs (AMD EPYC).", "single points in four functionals, with PBE0's charges and bond orders, in the DFT code, 3 runs (2 to 7 atoms): 8 to 59 s each on 4 vCPUs (AMD EPYC).", "PBE0 single points without and with spin–orbit coupling, in the DFT code, 3 runs (2 to 7 atoms): 4 to 29 s each on 4 vCPUs (AMD EPYC).", "CCSD(T) in a triple-zeta basis, and MP2 in a quadruple-zeta one, in the DFT code, 2 runs (5 to 7 atoms): 31 to 45 s each on 8 vCPUs (AMD EPYC).", "CCSD(T) in a triple-zeta basis, and MP2 in a quadruple-zeta one, in the DFT code (2 atoms): 4 s on 4 vCPUs (AMD EPYC).", "PBE0-D3(BJ) single points of the two unrelaxed fragments, in the DFT code (5 atoms): 5 s on 4 vCPUs (AMD EPYC)."]}